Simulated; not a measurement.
{"formula": "CaIn5", "space_group": "Immm", "property": "electric field gradients and quadrupole couplings", "method": {"name": "r²SCAN", "program": "dft", "known_error": "In our tests on 74 crystals, 83 quadrupole couplings of various elements lay typically 10% from the measured ones, and within 25% four times in five, though small ones can be far off."}, "notes": ["The gradients are for atoms at rest. Vzz is the tensor's principal value of largest size. A coupling is the size of eQVzz/h, for the isotope's tabulated quadrupole moment Q (Stone, IAEA, INDC(NDS)-0833, 2021). A site's number counts its element's sites in the structure's order.", "Spin–orbit coupling is left out, which can move the gradients at and beside In. In our tests it moved some heavy elements' by next to nothing, and Bi's in Bi₂Se₃ by over half."], "caution": "Some of these results are doubtful; see the notes after them.", "structure": {"cell": {"a": 5.16, "b": 6.559, "c": 9.259}, "sites": [["Ca", "2a", 0, 0, 0], ["In", "2d", 0.5, 0, 0.5], ["In", "8l", 0, 0.2474, 0.3337]], "relaxed_in": "r²SCAN", "starting_structure": "a calculated one from the Alexandria database"}, "values": {"sites": {"Ca": {"Vzz_1e21_V_per_m2": -0.77, "asymmetry": 0.84, "isotope": "43Ca", "quadrupole_coupling_size_MHz": 0.764, "highest_NQR_line_MHz": 0.151}, "In1": {"Vzz_1e21_V_per_m2": -10.6, "asymmetry": 0.45, "Vzz_axis": "along b (towards a neighbouring Ca)", "isotope": "115In", "quadrupole_coupling_size_MHz": 197, "highest_NQR_line_MHz": 32.3}, "In2": {"Vzz_1e21_V_per_m2": 6.23, "asymmetry": 0.2, "Vzz_axis": "at 74° to its shortest bond (to In)", "isotope": "115In", "quadrupole_coupling_size_MHz": 116, "highest_NQR_line_MHz": 19.3}}}, "ground_state": {"method": "r²SCAN", "program": "dft", "energy_above_hull_meV_per_atom": 26, "magnetic_order": "none"}, "notes_on_the_results": {"notes": ["By Löwdin's projections, In1's p orbital along the axis of Vzz holds 0.68 electrons, and the two across it 0.48 each on average; In2's p orbital along the axis of Vzz holds 0.59 electrons, and the two across it 0.70 each on average. These counts move charge from anions to cations, so they compare only between sites with like neighbours, and to about 0.03 electron. In our tests an imbalance of under 0.2 electron followed the gradient poorly.", "At Ca, a coarser mesh of k-points may change the gradient by up to a quarter, or by 0.04 × 10²¹ V/m² where it is small.", "Where the asymmetry is near 1, Vzz's sign and axis say little."]}, "run_times": {"this_property": ["r²SCAN single point with electric field gradients, 2 runs (6 atoms): 8 s (1,280 k-points) and 13 s (3,072 k-points) on 16 vCPUs (AMD EPYC).", "r²SCAN single point (6 atoms, 576 k-points): 14 s on 4 vCPUs (AMD EPYC).", "Together these used 6.5 vCPU-minutes."]}}